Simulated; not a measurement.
{"material": "Cd₀.₂₅Mg₀.₇₅S/In₀.₃₁₂₅Ga₀.₆₈₇₅P₀.₈₇₅Sb₀.₁₂₅ on Ge(110)", "family": "junctions between semiconductors of different families", "design": {"substrate": "Ge", "face": "110", "first": "Cd0.25Mg0.75S", "second": "In0.3125Ga0.6875P0.875Sb0.125"}, "junction": "Cd₀.₂₅Mg₀.₇₅S/In₀.₃₁₂₅Ga₀.₆₈₇₅P₀.₈₇₅Sb₀.₁₂₅ on Ge(110)", "substrate": "Ge", "face": "110", "method": "VASP. Each layer is strained to the substrate's lattice and relaxed in r²SCAN+rVV10. Its band edges are HSE06's, plus the shift that spin–orbit coupling gives the valence edge in r²SCAN. A superlattice of the two, relaxed in r²SCAN, lines them up. An alloy's conduction edge is the centre of its lowest unfolded valley. Its valence edge comes from the centre of its cell's three top levels, split again by the standard three-band formula, with its parents' calculated splitting under this strain and the cell's own strength of spin–orbit coupling.", "check_against_measurements": {"summary": "Against 14 measured junctions between families, the barrier for holes missed by 0.38 eV on average and by up to 0.75. Ten have germanium or its tin alloy as one side, six of them from one laboratory, and all ten steps came out too large in size. Only two join a III–V to a II–VI, and both came out about 0.2 eV too small. The other two, with silicon and copper chloride, came out 0.6 eV too small, and silicon-rich layers were left out of these rules after that was seen. Ten were measured on (001), where the offset depends on the interface's make-up, and all were calculated on (110). Barriers for electrons missed by 0.34 on average, their changes were no better than predicting none, and the gaps weren't scored.", "properties": {"barrier for holes": {"bar": "missed, with values 0.38 eV off on average against a bar of 0.34, though its error in a change is 0.17 where predicting no change has 0.49", "least_change_taken_as_resolved": "0.65 eV"}}, "failed": {"barrier for electrons": "an error in a change of 0.34 eV, against a bar of 0.17 and 0.33 for predicting no change"}}, "limits": "The atoms are at rest and the interfaces abrupt. Each layer is taken as coherent and uniform, whether or not it could be grown so. This method's gaps are mostly too small, by up to about 0.3 eV in cubic III–V compounds, 0.5 in cubic II–VI ones and 0.9 in ZnO, so it can close a narrow gap that is really open. Real interfaces between families mix and dope each other, which is left out. Against the centre of the top levels in cells of 256 atoms, in r²SCAN without spin–orbit coupling, an alloy's valence edge was mostly within 0.04 eV, but up to 0.12 too low in alloys of very unlike anions, whose highest, partly localised level lay up to 0.18 above it. The small cell also mixes the valleys, so the conduction edge can lie 0.3 eV above the cell's lowest level, and is then uncertain by about 0.1.", "definition": "A barrier is the step in energy that a carrier meets in passing from the first layer into the second, as the mean of the superlattice's two interfaces. For electrons it is the second layer's conduction edge less the first's, and for holes the first layer's valence edge less the second's.", "barriers_eV": {"HSE06": {"electrons": 0.069, "holes": -2.073}, "HSE06 with spin–orbit coupling": {"electrons": 0.069, "holes": -2.151}}, "alignment_as_calculated": "of type II, with electrons in the first layer and holes in the second, whose edges lie 1.56 eV apart, though its smaller barrier is near enough to zero for the method's error to change the type", "first_layer": {"material": "Cd0.25Mg0.75S", "cell": "one special quasirandom structure of 32 atoms", "unstrained_a_by_Vegards_law_A": 5.701, "mean_strain_in_plane_percent": -0.89, "strain_along_growth_axis_percent": 0.94, "mean_tensile_stress_in_plane_GPa": -0.8, "mean_bond_lengths_A": {"Cd–S": 2.529, "Mg–S": 2.441}, "band_gap_eV": {"HSE06": 3.717, "HSE06 with spin–orbit coupling": 3.708}, "HSE06_valleys_above_conduction_edge_eV": {"Γ": [0.0], "X": [0.92, 0.91, 0.87], "Δ": [1.09, 1.09, 1.05], "L": [1.81, 1.82, 1.67, 1.7]}, "splitting_of_top_two_valence_bands_from_its_parents_under_this_strain_eV": 0.042, "small_cells_own_highest_level_above_the_valence_edge_eV": 0.066, "structure_before_relaxing": {"cell_A": [[7.99, 0.0, 0.0], [0.0, 11.3, 0.0], [0.0, 0.0, 8.106]], "symbols": ["Cd", "S", "Cd", "S", "Mg", "S", "Mg", "S", "Mg", "S", "Cd", "S", "Mg", "S", "Mg", "S", "Mg", "S", "Cd", "S", "Mg", "S", "Mg", "S", "Mg", "S", "Mg", "S", "Mg", "S", "Mg", "S"], "positions_A": [[0.0, 0.0, 1.013], [0.0, 1.412, 3.04], [1.998, 2.825, 3.04], [1.998, 4.238, 1.013], [0.0, 0.0, 5.066], [0.0, 1.412, 7.093], [1.998, 2.825, 7.093], [1.998, 4.238, 5.066], [0.0, 5.65, 1.013], [0.0, 7.062, 3.04], [1.998, 8.475, 3.04], [1.998, 9.888, 1.013], [0.0, 5.65, 5.066], [0.0, 7.062, 7.093], [1.998, 8.475, 7.093], [1.998, 9.888, 5.066], [3.995, 0.0, 1.013], [3.995, 1.412, 3.04], [5.993, 2.825, 3.04], [5.993, 4.238, 1.013], [3.995, 0.0, 5.066], [3.995, 1.412, 7.093], [5.993, 2.825, 7.093], [5.993, 4.238, 5.066], [3.995, 5.65, 1.013], [3.995, 7.062, 3.04], [5.993, 8.475, 3.04], [5.993, 9.888, 1.013], [3.995, 5.65, 5.066], [3.995, 7.062, 7.093], [5.993, 8.475, 7.093], [5.993, 9.888, 5.066]]}, "structure_after_relaxing": {"cell_A": [[7.99, 0.0, 0.0], [0.0, 11.3, 0.0], [0.0, 0.0, 8.138]], "symbols": ["Cd", "S", "Cd", "S", "Mg", "S", "Mg", "S", "Mg", "S", "Cd", "S", "Mg", "S", "Mg", "S", "Mg", "S", "Cd", "S", "Mg", "S", "Mg", "S", "Mg", "S", "Mg", "S", "Mg", "S", "Mg", "S"], "positions_A": [[-0.021, -0.005, 0.974], [-0.002, 1.339, 3.109], [2.015, 2.853, 3.062], [1.998, 4.278, 0.967], [-0.013, -0.022, 5.118], [-0.005, 1.468, 7.052], [2.0, 2.851, 7.12], [2.001, 4.292, 5.145], [-0.001, 5.677, 1.013], [-0.057, 7.018, 3.051], [2.011, 8.487, 3.071], [2.057, 9.864, 0.95], [-0.002, 5.677, 5.09], [0.002, 7.054, 7.122], [2.0, 8.446, 7.12], [2.0, 9.909, 5.169], [3.999, 0.021, 0.964], [3.998, 1.285, 3.048], [5.976, 2.862, 3.062], [5.993, 4.274, 0.961], [4.01, -0.014, 5.116], [4.0, 1.431, 7.105], [5.99, 2.853, 7.12], [5.99, 4.287, 5.151], [3.997, 5.676, 1.012], [4.064, 7.003, 3.056], [5.992, 8.499, 3.054], [5.919, 9.815, 0.999], [3.997, 5.677, 5.092], [3.994, 7.047, 7.118], [5.991, 8.446, 7.119], [5.993, 9.851, 5.104]]}}, "second_layer": {"material": "In0.3125Ga0.6875P0.875Sb0.125", "cell": "one special quasirandom structure of 32 atoms", "unstrained_a_by_Vegards_law_A": 5.659, "mean_strain_in_plane_percent": -0.16, "strain_along_growth_axis_percent": -0.09, "mean_tensile_stress_in_plane_GPa": -0.4, "mean_bond_lengths_A": {"Ga–P": 2.386, "Ga–Sb": 2.563, "In–P": 2.523, "In–Sb": 2.708}, "band_gap_eV": {"HSE06": 1.713, "HSE06 with spin–orbit coupling": 1.626}, "HSE06_valleys_above_conduction_edge_eV": {"Γ": [0.0], "Δ": [0.28, 0.26, 0.15], "X": [0.28, 0.27, 0.17], "L": [0.22, 0.23, 0.19, 0.2]}, "splitting_of_top_two_valence_bands_from_its_parents_under_this_strain_eV": 0.013, "small_cells_own_highest_level_above_the_valence_edge_eV": 0.117, "structure_before_relaxing": {"cell_A": [[7.99, 0.0, 0.0], [0.0, 11.3, 0.0], [0.0, 0.0, 8.011]], "symbols": ["In", "P", "In", "P", "Ga", "P", "Ga", "P", "Ga", "P", "Ga", "P", "In", "Sb", "Ga", "P", "Ga", "P", "In", "Sb", "Ga", "P", "In", "P", "Ga", "P", "Ga", "P", "Ga", "P", "Ga", "P"], "positions_A": [[0.0, 0.0, 1.001], [0.0, 1.412, 3.004], [1.998, 2.825, 3.004], [1.998, 4.238, 1.001], [0.0, 0.0, 5.007], [0.0, 1.412, 7.009], [1.998, 2.825, 7.009], [1.998, 4.238, 5.007], [0.0, 5.65, 1.001], [0.0, 7.062, 3.004], [1.998, 8.475, 3.004], [1.998, 9.888, 1.001], [0.0, 5.65, 5.007], [0.0, 7.062, 7.009], [1.998, 8.475, 7.009], [1.998, 9.888, 5.007], [3.995, 0.0, 1.001], [3.995, 1.412, 3.004], [5.993, 2.825, 3.004], [5.993, 4.238, 1.001], [3.995, 0.0, 5.007], [3.995, 1.412, 7.009], [5.993, 2.825, 7.009], [5.993, 4.238, 5.007], [3.995, 5.65, 1.001], [3.995, 7.062, 3.004], [5.993, 8.475, 3.004], [5.993, 9.888, 1.001], [3.995, 5.65, 5.007], [3.995, 7.062, 7.009], [5.993, 8.475, 7.009], [5.993, 9.888, 5.007]]}, "structure_after_relaxing": {"cell_A": [[7.99, 0.0, 0.0], [0.0, 11.3, 0.0], [0.0, 0.0, 7.996]], "symbols": ["In", "P", "In", "P", "Ga", "P", "Ga", "P", "Ga", "P", "Ga", "P", "In", "Sb", "Ga", "P", "Ga", "P", "In", "Sb", "Ga", "P", "In", "P", "Ga", "P", "Ga", "P", "Ga", "P", "Ga", "P"], "positions_A": [[0.009, -0.076, 0.975], [0.03, 1.281, 3.114], [2.053, 2.802, 2.995], [2.042, 4.3, 0.929], [0.047, -0.095, 5.019], [0.127, 1.38, 6.883], [2.042, 2.823, 6.989], [2.127, 4.228, 5.075], [0.177, 5.74, 1.122], [0.037, 7.216, 2.946], [2.036, 8.51, 3.022], [2.116, 9.812, 1.014], [0.01, 5.599, 4.886], [0.01, 7.224, 7.052], [2.15, 8.611, 6.969], [2.024, 9.874, 4.98], [3.969, -0.063, 1.003], [3.955, 1.172, 3.002], [5.934, 2.664, 3.115], [5.997, 4.377, 1.026], [3.955, -0.076, 4.996], [3.881, 1.271, 6.997], [5.965, 2.704, 6.886], [5.844, 4.318, 4.978], [3.87, 5.836, 0.984], [3.955, 7.105, 3.029], [5.949, 8.488, 2.997], [5.859, 9.839, 1.0], [3.96, 5.726, 5.007], [3.963, 7.127, 6.959], [5.821, 8.582, 6.987], [5.969, 9.901, 4.995]]}}, "superlattice_before_relaxing": {"cell_A": [[7.99, 0.0, 0.0], [0.0, 11.3, 0.0], [0.0, 0.0, 32.269]], "symbols": ["Cd", "S", "Cd", "S", "Mg", "S", "Mg", "S", "Mg", "S", "Cd", "S", "Mg", "S", "Mg", "S", "Mg", "S", "Cd", "S", "Mg", "S", "Mg", "S", "Mg", "S", "Mg", "S", "Mg", "S", "Mg", "S", "Cd", "S", "Cd", "S", "Mg", "S", "Mg", "S", "Mg", "S", "Cd", "S", "Mg", "S", "Mg", "S", "Mg", "S", "Cd", "S", "Mg", "S", "Mg", "S", "Mg", "S", "Mg", "S", "Mg", "S", "Mg", "S", "In", "P", "In", "P", "Ga", "P", "Ga", "P", "Ga", "P", "Ga", "P", "In", "Sb", "Ga", "P", "Ga", "P", "In", "Sb", "Ga", "P", "In", "P", "Ga", "P", "Ga", "P", "Ga", "P", "Ga", "P", "In", "P", "In", "P", "Ga", "P", "Ga", "P", "Ga", "P", "Ga", "P", "In", "Sb", "Ga", "P", "Ga", "P", "In", "Sb", "Ga", "P", "In", "P", "Ga", "P", "Ga", "P", "Ga", "P", "Ga", "P"], "positions_A": [[7.969, 11.295, 0.974], [7.988, 1.339, 3.109], [2.015, 2.853, 3.062], [1.998, 4.278, 0.967], [7.977, 11.278, 5.118], [7.986, 1.468, 7.052], [2.0, 2.851, 7.12], [2.001, 4.292, 5.145], [7.989, 5.677, 1.013], [7.934, 7.018, 3.051], [2.011, 8.487, 3.071], [2.057, 9.864, 0.95], [7.989, 5.677, 5.09], [0.002, 7.054, 7.122], [2.0, 8.446, 7.12], [2.0, 9.909, 5.169], [3.999, 0.021, 0.964], [3.998, 1.285, 3.048], [5.976, 2.862, 3.062], [5.993, 4.274, 0.961], [4.01, 11.286, 5.116], [4.0, 1.431, 7.105], [5.99, 2.853, 7.12], [5.99, 4.287, 5.151], [3.997, 5.676, 1.012], [4.064, 7.003, 3.056], [5.992, 8.499, 3.054], [5.919, 9.815, 0.999], [3.997, 5.677, 5.092], [3.994, 7.047, 7.118], [5.991, 8.446, 7.119], [5.993, 9.851, 5.104], [7.969, 11.295, 9.113], [7.988, 1.339, 11.247], [2.015, 2.853, 11.2], [1.998, 4.278, 9.105], [7.977, 11.278, 13.256], [7.986, 1.468, 15.191], [2.0, 2.851, 15.258], [2.001, 4.292, 13.283], [7.989, 5.677, 9.151], [7.934, 7.018, 11.19], [2.011, 8.487, 11.21], [2.057, 9.864, 9.089], [7.989, 5.677, 13.228], [0.002, 7.054, 15.261], [2.0, 8.446, 15.259], [2.0, 9.909, 13.307], [3.999, 0.021, 9.102], [3.998, 1.285, 11.187], [5.976, 2.862, 11.201], [5.993, 4.274, 9.1], [4.01, 11.286, 13.255], [4.0, 1.431, 15.244], [5.99, 2.853, 15.258], [5.99, 4.287, 13.289], [3.997, 5.676, 9.151], [4.064, 7.003, 11.194], [5.992, 8.499, 11.193], [5.919, 9.815, 9.138], [3.997, 5.677, 13.23], [3.994, 7.047, 15.257], [5.991, 8.446, 15.257], [5.993, 9.851, 13.242], [0.009, 11.224, 17.252], [0.03, 1.281, 19.391], [2.053, 2.802, 19.272], [2.042, 4.3, 17.206], [0.047, 11.205, 21.296], [0.127, 1.38, 23.16], [2.042, 2.823, 23.265], [2.127, 4.228, 21.352], [0.177, 5.74, 17.399], [0.037, 7.216, 19.223], [2.036, 8.51, 19.298], [2.116, 9.812, 17.291], [0.01, 5.599, 21.163], [0.01, 7.224, 23.329], [2.15, 8.611, 23.246], [2.024, 9.874, 21.257], [3.969, 11.237, 17.28], [3.955, 1.172, 19.279], [5.934, 2.664, 19.392], [5.997, 4.377, 17.303], [3.955, 11.224, 21.273], [3.881, 1.271, 23.274], [5.965, 2.704, 23.163], [5.844, 4.318, 21.255], [3.87, 5.836, 17.261], [3.955, 7.105, 19.306], [5.949, 8.488, 19.274], [5.859, 9.839, 17.277], [3.96, 5.726, 21.283], [3.963, 7.127, 23.236], [5.821, 8.582, 23.264], [5.969, 9.901, 21.272], [0.009, 11.224, 25.248], [0.03, 1.281, 27.387], [2.053, 2.802, 27.268], [2.042, 4.3, 25.202], [0.047, 11.205, 29.292], [0.127, 1.38, 31.156], [2.042, 2.823, 31.261], [2.127, 4.228, 29.348], [0.177, 5.74, 25.395], [0.037, 7.216, 27.218], [2.036, 8.51, 27.294], [2.116, 9.812, 25.287], [0.01, 5.599, 29.159], [0.01, 7.224, 31.325], [2.15, 8.611, 31.242], [2.024, 9.874, 29.253], [3.969, 11.237, 25.276], [3.955, 1.172, 27.275], [5.934, 2.664, 27.388], [5.997, 4.377, 25.299], [3.955, 11.224, 29.269], [3.881, 1.271, 31.27], [5.965, 2.704, 31.158], [5.844, 4.318, 29.251], [3.87, 5.836, 25.257], [3.955, 7.105, 27.302], [5.949, 8.488, 27.269], [5.859, 9.839, 25.273], [3.96, 5.726, 29.279], [3.963, 7.127, 31.232], [5.821, 8.582, 31.26], [5.969, 9.901, 29.268]]}, "superlattice_after_relaxing": {"cell_A": [[7.99, 0.0, 0.0], [0.0, 11.3, 0.0], [0.0, 0.0, 32.269]], "symbols": ["Cd", "S", "Cd", "S", "Mg", "S", "Mg", "S", "Mg", "S", "Cd", "S", "Mg", "S", "Mg", "S", "Mg", "S", "Cd", "S", "Mg", "S", "Mg", "S", "Mg", "S", "Mg", "S", "Mg", "S", "Mg", "S", "Cd", "S", "Cd", "S", "Mg", "S", "Mg", "S", "Mg", "S", "Cd", "S", "Mg", "S", "Mg", "S", "Mg", "S", "Cd", "S", "Mg", "S", "Mg", "S", "Mg", "S", "Mg", "S", "Mg", "S", "Mg", "S", "In", "P", "In", "P", "Ga", "P", "Ga", "P", "Ga", "P", "Ga", "P", "In", "Sb", "Ga", "P", "Ga", "P", "In", "Sb", "Ga", "P", "In", "P", "Ga", "P", "Ga", "P", "Ga", "P", "Ga", "P", "In", "P", "In", "P", "Ga", "P", "Ga", "P", "Ga", "P", "Ga", "P", "In", "Sb", "Ga", "P", "Ga", "P", "In", "Sb", "Ga", "P", "In", "P", "Ga", "P", "Ga", "P", "Ga", "P", "Ga", "P"], "positions_A": [[7.996, 11.293, 0.872], [7.997, 1.191, 3.125], [2.021, 2.703, 3.065], [2.054, 4.079, 0.904], [7.978, 11.13, 5.124], [7.988, 1.329, 7.053], [2.014, 2.705, 7.112], [2.006, 4.162, 5.147], [8.015, 5.414, 1.27], [7.934, 6.886, 3.199], [2.004, 8.358, 3.028], [2.091, 9.814, 0.943], [7.99, 5.544, 5.214], [-0.001, 6.958, 7.188], [2.004, 8.324, 7.109], [1.996, 9.764, 5.154], [3.997, -0.013, 1.009], [3.994, 1.145, 3.136], [5.976, 2.686, 3.166], [5.946, 4.159, 1.107], [4.006, 11.127, 5.169], [3.998, 1.269, 7.152], [5.976, 2.692, 7.121], [5.985, 4.169, 5.203], [3.987, 5.639, 0.943], [4.055, 6.872, 3.05], [5.988, 8.362, 3.008], [5.909, 9.796, 0.974], [3.998, 5.56, 5.106], [3.993, 6.932, 7.121], [5.983, 8.334, 7.106], [5.992, 9.709, 5.079], [7.972, 11.157, 9.118], [7.987, 1.221, 11.245], [2.014, 2.739, 11.187], [2.0, 4.153, 9.085], [7.988, 11.147, 13.243], [8.035, 1.316, 15.209], [2.016, 2.807, 15.309], [2.005, 4.162, 13.283], [7.988, 5.544, 9.17], [7.923, 6.868, 11.218], [2.006, 8.325, 11.186], [2.061, 9.726, 9.084], [7.985, 5.532, 13.262], [0.026, 7.055, 15.204], [2.014, 8.45, 15.255], [2.0, 9.797, 13.245], [4.005, -0.135, 9.155], [3.993, 1.161, 11.217], [5.97, 2.732, 11.108], [5.989, 4.162, 9.048], [3.993, 11.158, 13.281], [3.953, 1.238, 15.338], [5.974, 2.597, 15.046], [5.98, 4.147, 13.189], [3.996, 5.556, 9.142], [4.062, 6.848, 11.221], [5.983, 8.347, 11.204], [5.922, 9.671, 9.149], [3.996, 5.548, 13.289], [3.964, 7.012, 15.281], [5.971, 8.407, 15.268], [5.986, 9.752, 13.218], [-0.005, 11.247, 17.4], [0.022, 1.455, 19.407], [2.039, 2.976, 19.259], [1.993, 4.499, 17.221], [0.046, 11.353, 21.302], [0.129, 1.527, 23.16], [2.043, 2.966, 23.268], [2.133, 4.369, 21.357], [0.111, 5.897, 17.286], [0.019, 7.357, 19.134], [2.03, 8.644, 19.315], [2.094, 9.871, 17.306], [0.012, 5.73, 21.085], [0.006, 7.345, 23.279], [2.147, 8.746, 23.249], [2.024, 10.015, 21.265], [3.988, 11.222, 17.376], [3.956, 1.336, 19.245], [5.937, 2.857, 19.285], [6.005, 4.42, 17.061], [3.954, 11.384, 21.25], [3.884, 1.419, 23.254], [5.969, 2.855, 23.148], [5.846, 4.445, 21.213], [3.894, 5.849, 17.392], [3.969, 7.247, 19.331], [5.952, 8.633, 19.322], [5.886, 9.867, 17.307], [3.969, 5.863, 21.288], [3.967, 7.267, 23.234], [5.823, 8.726, 23.27], [5.966, 10.054, 21.291], [0.011, 11.368, 25.241], [0.03, 1.424, 27.376], [2.053, 2.945, 27.272], [2.043, 4.438, 25.201], [0.033, 11.339, 29.27], [0.098, 1.496, 31.137], [2.051, 2.819, 31.118], [2.123, 4.386, 29.344], [0.172, 5.872, 25.369], [0.039, 7.348, 27.2], [2.033, 8.652, 27.287], [2.118, 9.956, 25.283], [0.022, 5.795, 29.196], [-0.003, 7.219, 31.508], [2.119, 8.604, 31.166], [2.013, 9.996, 29.261], [3.975, 11.382, 25.25], [3.957, 1.309, 27.252], [5.933, 2.811, 27.45], [5.992, 4.5, 25.321], [3.968, 11.345, 29.231], [3.906, 1.387, 31.191], [5.957, 2.841, 31.198], [5.864, 4.484, 29.32], [3.87, 5.972, 25.244], [3.953, 7.241, 27.275], [5.952, 8.614, 27.25], [5.865, 9.98, 25.27], [3.969, 5.885, 29.257], [3.998, 7.219, 31.212], [5.874, 8.619, 31.15], [5.981, 10.024, 29.237]]}, "run_times": ["r²SCAN+rVV10 relaxation of a strained layer in VASP, 2 runs (32 atoms): 2,383 to 3,881 s each on 16 vCPUs (AMD EPYC, Intel Xeon).", "r²SCAN and HSE06 levels of a strained layer in VASP, 2 runs (32 atoms): 1,034 to 2,362 s each on 16 vCPUs (AMD EPYC, Intel Xeon).", "r²SCAN levels of a strained layer, without and with spin–orbit coupling, in VASP, 2 runs (32 atoms): 419 to 578 s each on 16 vCPUs (AMD EPYC).", "r²SCAN relaxation of the superlattice in VASP (128 atoms): 5,622 s on 60 vCPUs (AMD EPYC)."]}